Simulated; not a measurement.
{"capacitor": "A film of tetragonal (P4mm) PbTiO₃ (001), 17 cation planes thick, ending in PbO, at the polar bulk's lattice, between Fe(001) electrodes", "model": "It's a periodic stack at 0 K, which starts as one domain with abrupt, coherent interfaces, though the search may move their outermost anions. One slab of the electrode joins the film's top to the next image's bottom, which shorts the capacitor. The cell's area is 15.0 Å², each plane has 1 of the film's cations, and the electrodes are strained onto it. All but three planes at each face of the film move sideways as one, so in its middle the octahedra can't tilt, nor the film polarise in its plane. Each electrode is centred on the fourfold axis of a simple perovskite's cell, and the stack is held to whatever symmetry it has.", "method": "Plane-wave PAW DFT in VASP 6.6.1 at 520 eV, with 6 irreducible k-points, Gaussian smearing of 0.15 eV and collinear spin. For each face the learned potential PET-MAD proposed structures, from the registries that keep a simple perovskite's fourfold axis, at one orientation of the electrode. Where it found several low ones, they were ranked by three DFT steps each, in a film of 9 cation planes whose middle was held as in the bulk. PET-MAD has no spin, without which bcc Fe is unstable, so it was shown Cr in place of Fe. The whole stack's atoms and its third cell vector were then relaxed in r²SCAN+rVV10, with PET-MAD proposing the steps. Every other method is a single point on that structure. A barrier is the distance from the Fermi level to the film's band edge, extrapolated to its outermost cations along the straight line of the electrostatic potential at its middle's atoms, whose slope is the field. In a polar (001) fluorite that line is fitted with a tail from each face, which falls to 31% a plane, so its field is the one that the middle would have without the faces' distortions. r²SCAN+rVV10's edges are those of a crystal that repeats the film's middle, on a Γ-centred mesh and without spin–orbit coupling. Each other method's edges are those, moved by its difference from r²SCAN+rVV10 in the bulk. r²SCAN+rVV10, PBEsol, LDA and RPBE, whose gaps are too small, are each self-consistent in the whole stack. The values with HSE06's edges keep r²SCAN+rVV10's potential and Fermi level in the stack. HSE06's shift of the bulk's edges is calculated with the PAW file Pb_d, and everything else with Pb_d_GW. The polarisation is the Berry phase of the crystal that repeats the middle, and the displacement field adds the electrons' response to the film's field, by PBEsol's optical permittivity. A layer's offset is null where it lacks a fifth or more of the bulk's anions. A contact is a pair within 1.2 times the sum of its covalent radii, and isn't a bond where anions lie between two metals.", "known_errors": "These ideal interfaces miss our marks against measured ones, which are rough, oxidised and full of defects. Our 52 barriers with HSE06's edges are a mean of 0.6 eV (28%) off, counting three that we couldn't calculate as wholly wrong, and their changes between electrodes 0.47 eV (94%), with 71% of signs right. In GaN the Fermi level always came out too near the valence band, by up to 1.2 eV. In our own tests, HSE06 in the whole stack differed from its edges alone by a mean of 0.15 eV, and by up to 0.7 (25%). An electrode twice as thick moved two stacks' barriers by up to 0.07 eV (3%), and Quantum ESPRESSO matched VASP's PBEsol barriers to a mean of 0.01 eV (under 1%). The barriers' changes on switching also miss our mark. Eight are a mean of 0.7 eV (130%) from measured ones, which is worse than guessing no change. SrRuO₃'s screening length on BaTiO₃ is 2.1 and 3.4 times two measured ones. An electrode twice as thick moved two stacks' changes by 0.05 eV (14 and 10%). Faces of nearly the same energy can have very different barriers, and the search can miss a lower one. Between HfO₂, Hf₀.₅Zr₀.₅O₂ and ZrO₂ on one electrode, beyond the usual shift between those films, 30% of the barriers differed by over 0.25 eV (14% of their mean), and the worst by 2.5 eV, which can reverse the change on switching. So such a difference may come from the face that was found, and not from the film or electrode.", "numerical_checks": "The relaxation took 14 DFT points, and left a largest force of 0.041 eV/Å. A finer k-mesh moves PBEsol's barriers by up to 0.046 eV (2.7% of its gap), and the voltage across the film from -0.613 to -0.574 V (by 6%).", "doubts": ["Some of these results are doubtful; see the notes after them."], "the_film's_bulk": {"lattice": "stress-free", "atoms_in_its_cell": 5, "that_cell's_r²SCAN+rVV10_edges_A": [3.879, 3.879, 4.179], "angles_deg": [90.0, 90.0, 90.0], "gaps_eV": {"r²SCAN+rVV10": 2.04, "PBEsol": 1.7, "LDA": 1.64, "RPBE": 1.78, "TASK": 2.55, "HSE06": 2.94}, "the_polar_phase's_r²SCAN+rVV10_polarisation_across_the_film_uC_per_cm2": 91.8, "its_PBEsol_optical_permittivity": 6.77}, "the_electrodes": {"crystal": "bcc Fe", "face": "Fe(001)", "r²SCAN+rVV10_bulk_a_b_c_A": [2.857, 2.857, 2.857], "principal_strains_to_fit_the_film_percent": [-4.0, -4.0], "atomic_planes": 7, "atoms_in_its_first_plane": {"Fe": 2}}, "on_switching": {"about": "The downward state is the upward one inverted. Each electrode keeps one registry in both polarities, but its bonding can change. The effective screening length is ε₀ times the barrier's change over the displacement field's, and is negative where that bonding outweighs the imperfect screening.", "either_electrode": {"electron_barrier_with_the_polarisation_pointing_away_less_towards_it_eV": {"the_methods_agree_in_sign": "yes", "PBEsol_on_a_finer_k-mesh": 0.57}}}, "polarised_upwards": {"outcome": "It stays polar, with 90% of the bulk's polarisation across its middle.", "between_the_outermost_cation_planes_A": 32.78, "r²SCAN+rVV10_in_the_middle": {"upward_polarisation_of_its_structure_at_no_field_uC_per_cm2": 82.7, "upward_displacement_field_uC_per_cm2": 81.5, "strain_across_the_film_percent": -1.2}, "r²SCAN+rVV10_cation_planes_from_the_bottom": {"height_A": [0.0, 1.84, 4.06, 5.99, 8.18, 10.11, 12.3, 14.24, 16.43, 18.37, 20.56, 22.5, 24.69, 26.63, 28.8, 30.75, 32.78], "cations'_offset_above_their_layer's_anions_A": [0.43, 0.27, 0.42, 0.3, 0.4, 0.3, 0.41, 0.3, 0.41, 0.3, 0.4, 0.3, 0.4, 0.31, 0.38, 0.33, 0.19], "that_offset_in_the_bulk_A": [0.47, 0.34, 0.47, 0.34, 0.47, 0.34, 0.47, 0.34, 0.47, 0.34, 0.47, 0.34, 0.47, 0.34, 0.47, 0.34, 0.47], "states_at_the_Fermi_level_per_eV_and_cation": [0.024, 0.011, 0.00049, 0.00033, 1.4e-05, 1.6e-05, 1.3e-06, 2.6e-06, 8.5e-06, 4.4e-05, 8.4e-05, 0.00082, 0.00091, 0.011, 0.019, 0.33, 0.26], "cations'_mean_Bader_charge_e": [1.32, 2.3, 1.43, 2.3, 1.43, 2.3, 1.43, 2.3, 1.43, 2.3, 1.43, 2.3, 1.43, 2.29, 1.42, 2.28, 0.82]}, "r²SCAN+rVV10_interfaces": {"bottom": {"outermost_cations_to_the_electrode's_first_plane_A": 2.48, "that_plane's_buckling_A": 0.44, "outermost_non-metals'_heights_beyond_those_cations_A": {"O": [0.43]}, "contacts_from_the_film_to_the_electrode": [{"pair": "O–Fe", "per_nm2": 6.6, "shortest_and_mean_A": [1.83, 1.83]}, {"pair": "Pb–Fe", "per_nm2": 6.6, "shortest_and_mean_A": [2.7, 2.7]}], "Bader_charge_of_the_electrode's_nearer_half_e_per_nm2": 2.65, "outermost_non-metals'_mean_Bader_charges_e": {"O": -1.23}, "mean_moment_in_the_electrode's_first_plane_muB": 2.97, "search": "PET-MAD relaxed 4 structures, and DFT tried 2. In J/m² over the chosen one, as the mean of both polarities, they had 0.00, 0.36 in r²SCAN+rVV10, roughly, and 0.00, 0.12 on PET-MAD."}, "top": {"outermost_cations_to_the_electrode's_first_plane_A": 2.29, "that_plane's_buckling_A": 0.54, "outermost_non-metals'_heights_beyond_those_cations_A": {"O": [-0.19]}, "contacts_from_the_film_to_the_electrode": [{"pair": "O–Fe", "per_nm2": 6.6, "shortest_and_mean_A": [2.21, 2.21]}, {"pair": "Pb–Fe", "per_nm2": 6.6, "shortest_and_mean_A": [2.56, 2.56]}], "Bader_charge_of_the_electrode's_nearer_half_e_per_nm2": 0.86, "outermost_non-metals'_mean_Bader_charges_e": {"O": -1.22}, "mean_moment_in_the_electrode's_first_plane_muB": 2.89, "search": "PET-MAD relaxed 4 structures, and DFT tried 2. In J/m² over the chosen one, as the mean of both polarities, they had 0.00, 0.36 in r²SCAN+rVV10, roughly, and 0.00, 0.12 on PET-MAD."}}, "r²SCAN+rVV10_structure": {"formula": "Pb9O25Ti8Fe14", "cell_A": [[3.879, 0.0, 0.0], [0.0, 3.879, 0.0], [0.0, 0.0, 46.806]], "atoms_x_y_z_A": "Fe 0.00 0.00 -5.59; Fe 1.94 1.94 -5.59; Fe 1.94 0.00 -4.09; Fe 0.00 1.94 -4.09; Fe 0.00 0.00 -2.70; Fe 1.94 1.94 -2.26; O 1.94 1.94 -0.43; Pb 0.00 0.00 0.00; O 1.94 0.00 1.57; O 0.00 1.94 1.57; Ti 1.94 1.94 1.84; O 1.94 1.94 3.64; Pb 0.00 0.00 4.06; O 1.94 0.00 5.69; O 0.00 1.94 5.69; Ti 1.94 1.94 5.99; O 1.94 1.94 7.77; Pb 0.00 0.00 8.18; O 1.94 0.00 9.81; O 0.00 1.94 9.81; Ti 1.94 1.94 10.11; O 1.94 1.94 11.90; Pb 0.00 0.00 12.30; O 1.94 0.00 13.93; O 0.00 1.94 13.93; Ti 1.94 1.94 14.24; O 1.94 1.94 16.03; Pb 0.00 0.00 16.43; O 1.94 0.00 18.06; O 0.00 1.94 18.06; Ti 1.94 1.94 18.37; O 1.94 1.94 20.15; Pb 0.00 0.00 20.56; O 1.94 0.00 22.19; O 0.00 1.94 22.19; Ti 1.94 1.94 22.50; O 1.94 1.94 24.28; Pb 0.00 0.00 24.69; O 1.94 0.00 26.32; O 0.00 1.94 26.32; Ti 1.94 1.94 26.63; O 1.94 1.94 28.41; Pb 0.00 0.00 28.80; O 1.94 0.00 30.42; O 0.00 1.94 30.42; Ti 1.94 1.94 30.75; O 1.94 1.94 32.59; Pb 0.00 0.00 32.78; Fe 1.94 1.94 34.80; Fe 0.00 0.00 35.34; Fe 1.94 0.00 36.69; Fe 0.00 1.94 36.69; Fe 0.00 0.00 38.20; Fe 1.94 1.94 38.22; Fe 1.94 0.00 39.71; Fe 0.00 1.94 39.71"}}, "notes_on_the_results": {"doubts": ["In this stack, in r²SCAN+rVV10 a band edge at a face is past the Fermi level, so carriers have spilled into the film. ", "In this stack, the bottom face's electron barrier hardly rises from PBEsol to r²SCAN+rVV10, though the gap does, so electrons in the film probably pin it, and its value with HSE06's edges may be too high."]}, "run_times": ["r²SCAN+rVV10 relaxation of the film's bulk crystal in VASP (5 atoms): 538 s on 32 vCPUs (AMD EPYC).", "r²SCAN+rVV10, PBEsol, LDA, RPBE, TASK band edges of the film's bulk crystal in VASP (5 atoms): 48 s on 32 vCPUs (AMD EPYC).", "r²SCAN+rVV10, HSE06 band edges of the film's bulk crystal in VASP (5 atoms): 689 s on 32 vCPUs (AMD EPYC).", "r²SCAN+rVV10 Berry phases and PBEsol optical permittivity of the film's bulk crystal in VASP (5 atoms): 880 s on 32 vCPUs (AMD EPYC).", "r²SCAN+rVV10 relaxation of an electrode's bulk crystal in VASP (2 atoms): 257 s on 16 vCPUs (AMD EPYC).", "search for an interface's structure with the learned potential PET-MAD, 2 runs (31 atoms): 29 to 33 s each on 8 vCPUs (Intel Xeon).", "first relaxation of a capacitor with the learned potential PET-MAD, 3 runs (36 to 56 atoms): 13 to 22 s each on 8 vCPUs (AMD EPYC, Intel Xeon).", "r²SCAN+rVV10 relaxation of a capacitor in VASP, with steps from PET-MAD, 4 runs (36 to 56 atoms): 1,791 to 9,810 s each on 32 vCPUs (AMD EPYC).", "r²SCAN+rVV10 single point of a capacitor in VASP, with Bader charges by critic2 (56 atoms): 2,519 s on 32 vCPUs (AMD EPYC).", "PBEsol, LDA, RPBE single points of a capacitor in VASP (56 atoms): 2,218 s on 32 vCPUs (AMD EPYC).", "PBEsol single point of a capacitor in VASP (56 atoms): 2,174 s on 32 vCPUs (AMD EPYC).", "single points of a capacitor in VASP, with no result: 1,196 s on 32 vCPUs (AMD EPYC).", "r²SCAN+rVV10 band edges and Berry phase of a crystal that repeats the film's middle in VASP (5 atoms): 121 s on 32 vCPUs (AMD EPYC)."]}